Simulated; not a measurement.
{"formula": "AgBO2", "space_group": "I-42d", "property": "large polarons", "method": {"name": "r²SCAN, by Fröhlich's model and Feynman's solution of it, from the band masses, the Born charges and the vibrations at Γ", "program": "dft", "known_error": "In our tests on six simple semiconductors and halides, the electrons' coupling lay within 20% of the value that follows from measurements in five (listed by Devreese, arXiv:cond-mat/0004497) and was half of it in CuCl (whose measured phonon we took from memory), and holes, edges of d or f bands and compounds of Pb, Bi or Po weren't tested."}, "notes": ["Masses are in electron masses, at the polar phonons' energy from each band edge, and α is the Fröhlich coupling. The model leaves out short-range forces, which can trap a carrier whatever its α.", "Here k is in the reciprocal vectors of the cell that is given.", "The remaining notes are on the crystal's structure and ground state.", "r²SCAN puts Cu's and Ag's filled d levels too high, so such a compound's gap is typically 0.8 to 1.5 eV too narrow, and can close."], "caution": "Some of these results are doubtful; see the notes after them.", "values": {"electron_frohlich_coupling": 1.39, "electron_polaron_binding_meV": 116, "electron_polaron_mass_m_e": 0.62, "hole_frohlich_coupling": null, "hole_polaron_binding_meV": null, "hole_polaron_mass_m_e": null, "mean_longitudinal_polar_phonon_meV": 82}, "structure": {"cell": {"a": 4.671, "c": 6.761}, "sites": [["Ag", "4a", 0, 0, 0], ["B", "4b", 0, 0, 0.5], ["O", "8d", 0.4108, 0.25, 0.125]], "relaxed_in": "r²SCAN", "starting_structure": "a guess, made by putting other elements into a known structure and scaling its cell"}, "ground_state": {"method": "r²SCAN", "program": "dft", "energy_above_hull_meV_per_atom": 133, "magnetic_order": "none"}, "notes_on_the_results": {"notes": ["ε∞ is 4.31 and ε₀ is 11.8, and 1/ε∞ − 1/ε₀, as a mean over directions, is 0.147. The longitudinal polar modes that screen most lie between 28 and 124 meV. One mean stands for them only roughly.", "Electrons, at Γ: the conductivity mass is 0.48, and α uses ⟨√m⟩² = 0.49. Summed over the polar modes, α is 1.39, and with a mean phonon of 82 meV the length √(ħ/2mω) is 9.8 Å. The polaron is bound by 116 meV, and its mass is 0.62.", "Holes, at a point near k = (0.38, 0.38, 0): the conductivity mass is 2.7, and α uses ⟨√m⟩² = 3.1. Summed over the polar modes, α is 3.51, and with a mean phonon of 82 meV the length √(ħ/2mω) is 3.9 Å. The polaron is bound by 303 meV, and its mass is 7.0. With the band's anisotropy, the coupling is taken to add to the polaron's mass as α = 4.05 would in a round band. By direction and band, the masses run from about 1.7 to 6.4 or more, so one mass stands for them only roughly. So heavy a carrier, with so short a length, may really be a small polaron, which this model doesn't describe. None of these numbers for the holes counts as a value, since in r²SCAN another valley at a point near k = (0.56, 0, 0), or a flat stretch of the band, lies within 0.05 eV of their edge, and the model leaves that out.", "The remaining notes are on the crystal's structure and ground state.", "The crystal's relaxation moved far from the starting structure.", "Another structure of this formula, one from the Materials Project in space group Pbcn, lies 133 meV per atom below the crystal."]}, "run_times": {"this_property": ["r²SCAN DFPT Γ-point phonons, permittivity and Born charges with their ground state (8 atoms, 200 k-points, further k-points of its own for the field's response): 23 s on 16 vCPUs (AMD EPYC).", "r²SCAN single point with band energies, 6 runs (8 atoms, 5×5×5 k-mesh): from 6 s (bands at 1 k-point) to 11 s (bands at 92 k-points) on 4 vCPUs (AMD EPYC), summing to 47 s.", "Together these used 9.3 vCPU-minutes."]}}